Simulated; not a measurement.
{"formula": "Sc5Co4Ni", "space_group": "P4/mmm", "property": "surface energy and work function", "of": {"face": "(1 0 0)", "terminations": ["Co2Ni (out of Co4Ni), with 5 Sc at 1.57 Å beneath it as cut", "2 Co (out of Co4Ni), with 5 Sc at 1.57 Å beneath it as cut"]}, "method": {"name": "r²SCAN on a slab", "program": "dft", "known_error": "In our r²SCAN tests on four faces of Fe and Ni, work functions were 0.25 to 1.0 eV too low, and Fe's mean surface energy matched measurement; other magnets' are untested."}, "notes": ["The slab was started in the crystal's magnetic order, and no other was tried at the face.", "The surface stress is rough: in our test on one face of a metal, it went from 0.8 to 1.9 N/m with the mesh and the thickness.", "The moments are sizes, for each element's outermost atoms, however deep those lie. Each is within a sphere whose radius is about 0.4 of its atom's shortest bond, so a change in that bond at the face changes the value by that alone.", "The cut shares one plane's atoms unevenly between the two sides, and a face that ends in a whole plane can have very different values.", "The cut breaks 32.5 Sc–Co (2.69 to 2.75 Å), 12.2 Co–Co (3.15 to 3.16 Å), 10.1 Sc–Sc (3.15 Å), 8.1 Sc–Ni (2.74 Å) and 2.0 Ni–Ni (3.15 Å) bonds per nm², for the two new faces together.", "The slab's two sides differ, so its energy and stress are their means, and any pair of numbers is in the order of the terminations.", "The slab is bare and stoichiometric. A learned potential (PET-OMat) chose its cut and starting positions, from which r²SCAN relaxed it, with its middle held. A reconstruction may have been missed, and no other thickness was tried.", "The remaining notes are on the crystal's structure and ground state.", "r²SCAN puts the magnetic metals Cr, Fe and Co too low in energy beside many of their compounds, so one that has been made can seem unstable, most of all where that element is among its competing phases.", "r²SCAN can give a metal moments that are too large, or that the real one lacks, and can choose the wrong order."], "values": {"mean_surface_energy_J_per_m2": 2.04, "work_function_eV": [3.9, 3.72], "mean_tensile_surface_stress_averaged_over_directions_N_per_m": 0.4, "outer_atoms_move_out_from_slab_middle_A": [{"Co": -0.04, "Ni": -0.2}, {"Co": -0.01}], "moment_within_spheres_of_topmost_atoms_μB": [{"Co": 1.71, "Sc": 0.27}, {"Co": 1.83, "Sc": 0.22}], "their_moment_within_spheres_in_the_crystal_μB": [{"Co": 1.19, "Sc": 0.31}, {"Co": 1.14, "Sc": 0.31}]}, "structure": {"cell": {"a": 3.146, "c": 15.666}, "sites": [["Sc", "1a", 0, 0, 0], ["Sc", "2g", 0, 0, 0.1996], ["Sc", "2g", 0, 0, 0.3984], ["Co", "2h", 0.5, 0.5, 0.1005], ["Co", "2h", 0.5, 0.5, 0.3024], ["Ni", "1d", 0.5, 0.5, 0.5]], "relaxed_in": "r²SCAN", "starting_structure": "a calculated one from the Open Quantum Materials Database", "slab": {"atoms": 40, "thickness_A": 12.6, "surface_cell": {"a": 3.15, "b": 15.67, "gamma": 90.0}}}, "ground_state": {"method": "r²SCAN", "program": "dft", "energy_above_hull_meV_per_atom": 4, "magnetic_order": "ferromagnetic"}, "notes_on_the_results": {"notes": ["Relaxing forms new Co–Co bonds of 2.40 Å in place of severed ones.", "Another cut of this face gives 2.07 J/m², as the mean of its two sides."]}, "run_times": {"this_property": ["The learned potential PET-OMat, first guess at the structure, which DFT may not use (10 atoms): 10 s on 4 vCPUs (AMD EPYC).", "The learned potential PET-OMat, screening and relaxations of candidate slabs, 4 runs (at most 96 atoms): from 25 s (1 face) to 1.9 min (15 faces) on 16 vCPUs (Intel Xeon), summing to 3.3 min.", "r²SCAN relaxation in a fixed cell, 4 runs (spin-polarised, cell with vacuum): from 33 s (10 atoms, 144 k-points, 5 steps) to 8.4 min (40 atoms, 36 k-points, 6 steps) on 16 vCPUs (Intel Xeon), summing to 20 min.", "r²SCAN single point, 7 runs (spin-polarised): from 38 s (10 atoms, 324 k-points, cell with vacuum) to 9.7 min (40 atoms, 72 k-points, cell with vacuum) on 16 vCPUs, summing to 26 min.", "Together these used 13 vCPU-hours.", "These runs were for 4 cuts of its faces together."]}}